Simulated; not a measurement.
{"formula": "Fe3(SO4)2(OH)5·2H2O", "space_group": "P1", "property": "Bader charges", "method": {"name": "r²SCAN+U+rVV10 (U = 2.5 eV on Fe), with Bader's analysis of the density", "program": "our DFT code", "known_error": "In our tests on over 100 crystals, our DFT code's and VASP's mean charges of an element differed by 0.01 e in the median, and by about 0.3 e at most, in perchlorates, where our DFT code's match a calculation with all the electrons."}, "notes": ["Sites are numbered by element in the order of the structure's list, and are given only where an element's atoms differ by 0.05 e or more.", "A Bader charge is not an oxidation state: in a salt it's usually smaller, and in an alloy it also counts how the atoms share the space.", "Our own script averages the atoms' charges, and gives any maximum of the density on a bond between two like atoms of a non-metal or metalloid to those atoms.", "The remaining notes are on the crystal's structure and ground state.", "In our tests on oxides, the gap in r²SCAN with a U missed measured ones by 0.5 eV on average, and was about as often too wide as too narrow.", "r²SCAN+U+rVV10 can choose the wrong magnetic order, or give one to a crystal that really has none."], "caution": "The crystal's structure or ground state is in some doubt; see the notes after the results.", "values": {"mean_charges_e": {"Fe": 2.01, "H": 0.64, "S": 4.09, "O": -1.33}, "charges_of_unlike_sites_e": {"O1": -1.24, "O2": -1.4, "O3": -1.4, "O4": -1.24, "O5": -1.25, "O6": -1.41, "O7": -1.4, "O8": -1.4, "O9": -1.4, "O10": -1.23, "O11": -1.28, "O12": -1.4, "O13": -1.4, "O14": -1.29, "O15": -1.21}, "mean_basin_volumes_Å3": {"Fe": 7.6, "H": 1.7, "S": 3.5, "O": 14.5}}, "structure": {"cell": {"a": 6.964, "b": 7.007, "c": 7.072, "alpha": 64.18, "beta": 63.08, "gamma": 62.95}, "sites": [["Fe", "1a", 0, 0, 0], ["Fe", "1a", 0.0041, 0.5253, 0.4784], ["Fe", "1a", 0.4943, 0.0137, 0.4959], ["H", "1a", 0.1299, 0.9594, 0.4499], ["H", "1a", 0.2932, 0.6988, 0.1731], ["H", "1a", 0.3017, 0.3109, 0.216], ["H", "1a", 0.3089, 0.7356, 0.7949], ["H", "1a", 0.6833, 0.2991, 0.1835], ["H", "1a", 0.7037, 0.3233, 0.7927], ["H", "1a", 0.7687, 0.7843, 0.7002], ["H", "1a", 0.901, 0.0921, 0.3944], ["H", "1a", 0.9079, 0.1582, 0.6356], ["S", "1a", 0.2985, 0.3269, 0.8059], ["S", "1a", 0.6772, 0.7002, 0.191], ["O", "1a", 0.1264, 0.7466, 0.2198], ["O", "1a", 0.1565, 0.1916, 0.9928], ["O", "1a", 0.157, 0.5156, 0.6701], ["O", "1a", 0.2564, 0.8988, 0.7557], ["O", "1a", 0.2647, 0.2807, 0.3747], ["O", "1a", 0.3867, 0.415, 0.8931], ["O", "1a", 0.4826, 0.8435, 0.3303], ["O", "1a", 0.4935, 0.1856, 0.6672], ["O", "1a", 0.5901, 0.6075, 0.1092], ["O", "1a", 0.7313, 0.7463, 0.607], ["O", "1a", 0.7369, 0.1354, 0.2299], ["O", "1a", 0.8152, 0.8388, 0.002], ["O", "1a", 0.821, 0.5154, 0.3263], ["O", "1a", 0.8702, 0.2592, 0.7382], ["O", "1a", 0.9675, 0.0236, 0.514]], "relaxed_in": "r²SCAN+U+rVV10 (U = 2.5 eV on Fe)", "starting_structure": "a calculated one from the Materials Cloud three-dimensional crystals database, as copied in the data set Massive Atomic Diversity"}, "ground_state": {"method": "r²SCAN+U+rVV10", "program": "our DFT code", "energy_above_hull_meV_per_atom": 0, "magnetic_order": "antiferromagnetic"}, "notes_on_the_results": {"notes": ["The remaining notes are on the crystal's structure and ground state.", "The crystal's relaxation began in space group R3m with 29 atoms in the primitive cell, and didn't keep that symmetry.", "In rougher runs, whose k-points may differ, another magnetic order has nearly the lowest one's energy, and a gap in r²SCAN+U+rVV10 that is about 0.3 eV narrower."]}, "run_times": {"this_property": ["Our DFT code, r²SCAN+U+rVV10 single point with Bader charges (58 atoms, 90 k-points, spin-polarised): 7.8 min on 16 vCPUs (AMD EPYC)."]}}